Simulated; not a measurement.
{"formula": "LaFe2GeSi", "space_group": "I4mm", "property": "optical response and colour of a metal", "method": {"name": "r²SCAN", "program": "dft", "known_error": "In our tests on 21 metals, its reflectance near 633 nm missed the measured one by 4 percentage points in the median, but by 19 to 28 in copper, TiN and AuAl₂, and in an earlier test by 38 in VN."}, "notes": ["The spectrum is that of independent particles, without local fields or spin–orbit coupling. The free electrons' damping isn't calculated, but taken as 0.1 eV. The transitions between bands are smeared by 0.1 eV, and their lifetimes, which would smooth peaks and dips, are left out.", "A reflectance is a flat surface's at normal incidence, and the colour is that of its mirror reflection in daylight. They and ε are means over polarisations. The film is free-standing and has that mean ε, and the sunlight is AM1.5G. The sphere is far smaller than the wavelength, and a value for a range is a mean over photon energy. The dip is the lowest clear local minimum from 390 to 750 nm, and its place is only rough.", "These are the figures of the magnetic order that is given, and can change much with that order. The plasma energy and colour can be far off if the moments are false. r²SCAN misplaces the f levels of La, so the transitions from or to them are unreliable.", "The lowest plasmon is taken as the first energy at which ε₁ rises through zero with an ε₂ under 2, or under 5 if that zero is sharp. The strongest peak of energy loss can lie far higher. Over 8 eV ε₁ often grazes zero, so the plasmon can be many eV wide, and another zero could have counted. Its energy hasn't been tested against measurement.", "The remaining notes are on the crystal's structure and ground state.", "r²SCAN puts the magnetic metals Cr, Fe and Co too low in energy beside many of their compounds, so one that has been made can seem unstable, most of all where that element is among its competing phases.", "r²SCAN can give a metal moments that are too large, or that the real one lacks, and can choose the wrong order."], "structure": {"cell": {"a": 4.055, "c": 10.778}, "sites": [["La", "2a", 0, 0, 0], ["Fe", "4b", 0, 0.5, 0.244], ["Ge", "2a", 0, 0, 0.3791], ["Si", "2a", 0, 0, 0.6214]], "relaxed_in": "r²SCAN", "starting_structure": "a guess, made by putting other elements into a known structure and scaling its cell"}, "values": {"unscreened_plasma_energy_of_free_electrons_eV": 3.54, "least_unscreened_plasma_energy_over_polarisations_eV": 3.35, "polarisation_of_plasmon_and_onset": "along c", "lowest_plasmon_eV": 15.17, "interband_onset_eV": null, "reflectance_percent": {"450 nm": 41, "550 nm": 47, "633 nm": 45, "650 nm": 46}, "permittivity_at_633_nm": {"ε1": 3.5, "ε2": 15}, "dip_in_reflectance": {"wavelength_nm": 460, "reflectance_percent": 40}, "interband_ε2": {"0.5 eV": 38, "0.75 eV": 29, "1 eV": 25, "1.25 eV": 23, "1.5 eV": 21, "2 eV": 15, "3 eV": 15, "5 eV": 9.5}, "colour_CIELAB": {"L*": 73, "a*": -2, "b*": 5, "C*": 5}, "sunlight_absorbed_by_an_opaque_piece_percent": 49, "daylight_through_a_10_nm_film_percent": 30, "width_of_hyperbolic_range_eV": 0.0, "absorption_of_a_small_sphere_in_water_um2_per_um3": {"400 to 700 nm": 15, "700 to 1350 nm": 6.3}, "mean_interband_ε2_from_800_to_2500_nm": 26}, "ground_state": {"method": "r²SCAN", "program": "dft", "energy_above_hull_meV_per_atom": 72, "magnetic_order": "ferromagnetic"}, "notes_on_the_results": {"notes": ["The free electrons' plasma energy is 3.54 eV (3.4 across c and 3.9 along c). The plasmon is given for light polarised along c, where the crystal conducts best. That polarisation's ε₁ first rises through zero at 1.18 eV, but with an ε₂ of 23 that is too damped to count as a plasmon. The lowest zero that is sharp, or has little loss, is the plasmon at 15.17 eV.", "Up to 8 eV, the mean ε₂ of the transitions between bands has local peaks of 39 at 0.5 eV, 15 at 3.0 eV and 10 at 5.9 eV. For light polarised along c, the ε₂ of the transitions between bands is already over 1 at 0.3 eV, the lowest energy that is looked at, so no onset is given. A clear window, in which it stays under 1 just above the plasmon, is looked for only where the plasmon lies under 5 eV.", "The absorption of a small sphere of it in water has no strong, clear peak between 0.5 and 5 eV, but rises to 41 μm² per μm³ by 5 eV. The sphere's plasmon needs ε₁ near −3.5 and a small ε₂.", "From 0.65 eV to 1.18 eV, ε₁ is negative for one polarisation and positive for another, and that is the widest of several such stretches. But to count as hyperbolic it has to be larger in size than ε₂ in both, and no such range is 0.05 eV wide. Within that stretch it comes nearest at 0.89 eV, where ε is 6.5 + 28i across c and −9.6 + 29i along c."]}, "run_times": {"this_property": ["r²SCAN single point with independent-particle optics (5 atoms, 972 k-points, 486-point k-mesh for the optics, 83 bands, k·p interpolation between the k-points, spin-polarised): 1.7 min on 4 vCPUs (AMD EPYC)."]}}